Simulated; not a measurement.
{"formula": "Mn2Pd3O8", "space_group": "C2/m", "property": "effective masses", "method": {"name": "r²SCAN+U without spin–orbit coupling or phonons, as the bare bands' conductivity masses, averaged over each edge's carriers at 300 K", "program": "The DFT code and BoltzTraP2 26.3.1"}, "notes": ["A carrier's mass is the harmonic mean over directions.", "The distance to the next band is the least at one k-point, among the states within 0.1 eV of the edge.", "The moments are held in their order, which a real crystal may have lost at 300 K. Another order, even of nearly the same energy, can halve or double a heavy mass.", "These masses can depend strongly on the U, and with the same U two codes differed by a quarter in one of our tests. Real carriers in such a crystal may hop as small polarons, which are left out.", "Coordinates of k are in the reciprocal axes of the conventional cell.", "The remaining notes are on the crystal's structure and ground state.", "In our tests on oxides of divalent Mn or Ni, the gap in r²SCAN with a U was mostly too narrow, by up to 1.8 eV.", "r²SCAN+U can choose the wrong magnetic order, or give one to a crystal that really has none."], "caution": "Some of these results are doubtful; see the notes after them.", "structure": {"cell": {"a": 10.185, "b": 5.988, "c": 5.169, "beta": 104.13}, "sites": [["Mn", "4i", 0.2918, 0, 0.8887], ["Pd", "2a", 0, 0, 0], ["Pd", "4h", 0, 0.2523, 0.5], ["O", "4i", 0.1034, 0, 0.3825], ["O", "4i", 0.3948, 0, 0.6021], ["O", "8j", 0.1186, 0.2267, 0.8742]], "relaxed_in": "r²SCAN+U (U = 1.7 eV on Mn)", "starting_structure": "a calculated one from the Alexandria database"}, "values": {"electron_mass_mₑ": 1.5, "electron_masses_by_direction_mₑ": {"at 18° from [101]": 1.1, "along b": 1.9, "at 19° from [10−1]": 1.9}, "electron_density_of_states_mass_mₑ": 3.9, "effective_density_of_conduction_states_at_300_K_per_cm3": 1.9e+20, "conduction_bottom_at": "near k = (0.44, 0, −0.4)", "distance_to_the_next_conduction_band_of_its_spin_eV": 0.05, "hole_mass_mₑ": 4.8, "hole_masses_by_direction_mₑ": {"at 5° from the normal to the bc plane": 2.2, "along b": 9.1, "at 5° from c": 15}, "hole_density_of_states_mass_mₑ": 7.2, "effective_density_of_valence_states_at_300_K_per_cm3": 4.8e+20, "valence_top_at": "zone-boundary point k = (0, 0, 0.5)", "distance_to_the_next_valence_band_of_its_spin_eV": 0.06}, "ground_state": {"method": "r²SCAN+U", "program": "dft", "energy_above_hull_meV_per_atom": 116, "magnetic_order": "antiferromagnetic"}, "notes_on_the_results": {"notes": ["The gap of these bands, 1.12 eV, is well under HSE06's, 2.02, but HSE06 can overstate the gaps of such compounds, so either may be the nearer."], "on_the_method": {"known_error": "We have no test on magnets or on bands as narrow as its holes', whose masses depend strongly on the functional and the U, and whose real carriers often hop as small polarons."}}, "run_times": {"this_property": ["r²SCAN+U single point with band energies, 6 runs (13 atoms, 297 k-points, spin-polarised): from 19 s (bands at 1 k-point) to 55 s (bands at 320 k-points) on 16 vCPUs (AMD EPYC), summing to 4.0 min.", "BoltzTraP2, band interpolation and Boltzmann transport (13 atoms, 10 bands, 603 irreducible k-points): 13 s on 4 vCPUs (AMD EPYC).", "Together these used 66 vCPU-minutes."]}}